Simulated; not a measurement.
{"formula": "CsK2CeF6", "space_group": "R3", "property": "effective masses", "method": {"name": "r²SCAN+U without spin–orbit coupling or phonons, as the bare bands' conductivity masses, averaged over each edge's carriers at 300 K", "program": "The DFT code and BoltzTraP2 26.3.1", "known_error": "Our tests don't cover masses that fail their checks, or that are from a gap under 0.1 eV."}, "notes": ["Carrier masses, by BoltzTraP2 on the DFT code's bands in r²SCAN+U without spin–orbit coupling, whose gap is 2.17 eV. They are averaged over the carriers in all of a band edge's valleys at 300 K, with one relaxation time. Below, k is in the reciprocal axes of the conventional cell. The figures in these notes are only a guide, and aren't given as values.", "Values are capped at 50 mₑ. A heavier mass is only rough, and the interpolation's noise can make it far too light.", "These masses can depend strongly on the U, and with the same U two codes differed by a quarter in one of our tests. Real carriers in such a crystal may hop as small polarons, which are left out.", "The remaining notes are on the crystal's structure and ground state.", "In our tests on UO₂, CeO₂ and CeF₃, the gap in r²SCAN+U was about 1 to 3 eV too narrow (against the measured gaps in Chen and Kaltsoyannis, J. Phys. Chem. C 126, 11426, 2022; Lukens et al., Chemical Science, 2023; and Itoh et al., Journal of Luminescence, 2009).", "r²SCAN+U can choose the wrong magnetic order, or give one to a crystal that really has none."], "caution": "Some of these results are doubtful; see the notes after them.", "structure": {"cell": {"a": 6.697, "c": 17.315}, "sites": [["Cs", "3a", 0, 0, 0], ["K", "3a", 0, 0, 0.2175], ["K", "3a", 0, 0, 0.7292], ["Ce", "3a", 0, 0, 0.5177], ["F", "9b", 0.0347, 0.6877, 0.1252], ["F", "9b", 0.0979, 0.3948, 0.2738]], "relaxed_in": "r²SCAN+U (U = 1 eV on Ce)", "starting_structure": "a calculated one from the Alexandria database"}, "values": {"electron_mass_mₑ": null, "hole_mass_mₑ": null}, "ground_state": {"method": "r²SCAN+U", "program": "dft", "energy_above_hull_meV_per_atom": 46, "magnetic_order": "ferromagnetic", "kind_of_order_is_decided_in_this_method": false}, "notes_on_the_results": {"notes": ["Electrons, whose edge lies at Γ: 5.19 mₑ in the ab plane and 3.60 along c, with a harmonic mean of 4.52. Their density-of-states mass, that of one band with both spins which would hold as many carriers as all their valleys do, is 1.50 mₑ. At the edge's own wavevector, the next band of its spin lies 0.16 eV higher. Among the states within 0.1 eV of the edge, that vertical distance falls to about 0.06 eV. The other spin's edge lies about 0.11 eV higher.", "Holes, whose edge lies at the zone-boundary point k = (0, 0, 1.5): over 100000 mₑ in the ab plane and 60000 along c, with a harmonic mean of 91000. Their band comes within 0.02 eV of that edge at Γ, where the gap counts as direct. Their density-of-states mass, that of one band with both spins which would hold as many carriers as all their valleys do, is 30.6 mₑ. At the edge's own wavevector, the next band of its spin lies 4.67 eV lower. Among the states within 0.1 eV of the edge, that vertical distance falls to about 4.60 eV. The other spin's edge lies about 4.58 eV lower.", "The interpolation failed our checks on a uniform k-mesh of 216 points, so these masses are from one of 4,913, with any finer points near the band edges.", "These masses aren't settled, since they fail our usual checks: the holes' interpolated slopes are too far from the calculated ones.", "The remaining notes are on the crystal's structure and ground state.", "The magnetic order is undecided, since the lowest states are too close to rank with confidence."]}, "run_times": {"this_property": ["r²SCAN+U single point with band energies, 22 runs (10 atoms, 6×6×6 k-mesh, spin-polarised): from 18 s (bands at 28 k-points) to 7.8 min (bands at 2,314 k-points) on 16 vCPUs, summing to 44 min.", "BoltzTraP2, band interpolation and Boltzmann transport, 3 runs (10 atoms, 6 bands): from 5 s (96 irreducible k-points) to 30 s (758 irreducible k-points) on 4 vCPUs (AMD EPYC), summing to 42 s.", "BoltzTraP2, band interpolation and Boltzmann transport (10 atoms, 6 bands, 1,953 irreducible k-points): 2.1 min on 32 vCPUs (Intel Xeon).", "Together these used 13 vCPU-hours."]}}